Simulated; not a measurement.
{"formula": "SrBOF3", "space_group": "P2_1/c", "property": "band gap", "method": {"name": "HSE06, without phonons or spin–orbit coupling, but for the values that name the coupling", "program": "dft"}, "notes": ["Coordinates of k are in the reciprocal axes of the conventional cell."], "structure": {"cell": {"a": 4.451, "b": 14.606, "c": 4.268, "beta": 91.28}, "sites": [["Sr", "4e", 0.229, 0.0875, 0.2586], ["B", "4e", 0.267, 0.7069, 0.6694], ["O", "4e", 0.196, 0.7138, 0.3445], ["F", "4e", 0.1248, 0.6244, 0.7772], ["F", "4e", 0.2715, 0.5068, 0.2571], ["F", "4e", 0.4133, 0.1859, 0.7814]], "relaxed_in": "r²SCAN", "starting_structure": "a guess, made by putting other elements into another crystal's structure, and relaxing or resizing it with learned potentials"}, "values": {"band_gap_eV": 8.9, "gap_type": "indirect", "valence_top_at": "zone-boundary point k = (0.5, 0, 0)", "conduction_bottom_at": "Γ", "least_direct_gap_eV": 9.06, "least_direct_gap_at": "Γ", "band_gap_with_spin_orbit_eV": 8.9}, "ground_state": {"method": "r²SCAN", "program": "dft", "energy_above_hull_meV_per_atom": 4, "band_gap_eV": 7.73, "magnetic_order": "none"}, "notes_on_the_results": {"notes": ["Spin–orbit coupling doesn't change the gap in r²SCAN on this structure, and so is taken not to change HSE06's."], "on_the_method": {"known_error": "In our tests on 19 crystals other than halides to which it gave over 6 eV, HSE06 missed the measured gap, mostly an edge of absorption, by 0.65 eV on average, and was usually too narrow."}}, "run_times": {"this_property": ["HSE06 single point with band energies (24 atoms, 18 k-points, bands at 6 k-points): 23 s on 16 vCPUs (AMD EPYC).", "r²SCAN+SOC single point with band energies (24 atoms, 32 k-points, with a search for the band edges over many further k-points): 17 s on 16 vCPUs (AMD EPYC).", "Together these used 11 vCPU-minutes.", "Of these, the runs added for a study of the band edges with spin–orbit coupling (methods run: r²SCAN+SOC) used 4.5 vCPU-minutes.", "A calculation may also rest on runs that weren't added for it."]}}